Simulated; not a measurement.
{"formula": "Ca4ReN5", "space_group": "I4", "property": "orbital make-up of the electronic states", "method": {"name": "r²SCAN, with Löwdin's projections of the states", "program": "our DFT code", "known_error": "In our tests on 61 crystals, our DFT code and VASP agreed within 0.05 eV on a centre and 1 point on a share nine times in ten, but another choice of orbitals often changes a share by 10 to 60% of itself, and typically moves a centre by 0.1 eV, or by 0.3 for an early metal's d and 0.7 for a metal's p."}, "notes": ["Our DFT code projects the states on free atoms' orbitals, made orthogonal by Löwdin's method, and our own script averages over energy, so counts and shares are approximate.", "A shell's centre is the mean energy of the middle 80% of its filled states, over all its element's atoms, and its marks are the means around their 10% and 90% points. Its count includes its share of the bonds, so a formally empty shell has one too.", "What a shell has below the lowest energy that is counted, as in the 2s bands of N, O and F, is left out, so its count can be short.", "Energies are from the valence-band top, and states are counted down to −12 eV. A shell may have gaps between its marks, so its centre is a mean and needn't be a level. Weight in a distant band can pull a mark far out, and the centre too.", "The shares of the highest filled and the lowest empty state are means over any states that are degenerate with them. Those within 0.3 eV can differ, since a flatter band nearby can outweigh that state.", "The rest of the states lies in shells that aren't named, such as most elements' outer s, or in no orbital, as between the atoms. Most metals' empty p shells aren't projected on, so their neighbours' counts and shares take in part of that weight.", "The empty d shell of Ca is projected on for the shares, and not for the counts.", "The d shell of Ca is wide enough to take in part of the neighbours' states, so its weight in the filled states can be too high.", "These states are calculated without spin–orbit coupling, which would split Re 5d.", "The remaining notes are on the crystal's structure and ground state.", "The gap in r²SCAN is typically 20 to 30% too narrow, by our tests."], "structure": {"cell": {"a": 7.404, "c": 5.045}, "sites": [["Ca", "8c", 0.1052, 0.3012, 0], ["Re", "2a", 0, 0, 0.4392], ["N", "2a", 0, 0, 0.0853], ["N", "8c", 0.0821, 0.2534, 0.5083]], "relaxed_in": "r²SCAN", "starting_structure": "a calculated one from the Alexandria database"}, "values": {"filled_shells": {"Re 5d": {"electrons_per_atom": 4.3, "centre_eV": -4.28, "lower_mark_eV": -4.8, "upper_mark_eV": -3.2}, "N 2p": {"electrons_per_atom": 4.5, "centre_eV": -1.93, "lower_mark_eV": -4.4, "upper_mark_eV": -0.3}}, "shares_within_0.3_eV_of_the_valence_band_top_percent": {"N 2p": 83, "Ca 3d": 13, "Re 5d": 1, "the rest": 3}, "shares_within_0.3_eV_of_the_conduction_band_bottom_percent": {"Re 5d": 43, "N 2p": 29, "Ca 3d": 20, "the rest": 8}, "shares_of_the_highest_filled_state_percent": {"N 2p": 88, "Ca 3d": 7, "Re 5d": 3, "the rest": 3}, "shares_of_the_lowest_empty_state_percent": {"Re 5d": 39, "N 2p": 28, "Ca 3d": 25, "the rest": 9}}, "ground_state": {"method": "r²SCAN", "program": "our DFT code", "energy_above_hull_meV_per_atom": 0, "magnetic_order": "none"}, "run_times": {"this_property": ["Our DFT code, r²SCAN single point with density of states, 2 runs (10 atoms, 6×6×6 k-mesh, 13×13×13 k-mesh for the density of states): 17 to 19 s each on 16 vCPUs (AMD EPYC).", "Of these, the runs added for the analysis of the shells (methods run: r²SCAN) used 4.5 vCPU-minutes.", "Of these, the runs added for the analysis of the band edges (methods run: r²SCAN) used 5.1 vCPU-minutes.", "A calculation may also rest on runs that weren't added for it."]}}